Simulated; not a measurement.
{"subject": "Segregation of Ta in place of Mo to the (112)[1-10] symmetric tilt boundary of MoSi2 (C11b)", "series": ["Guests in place of Mo at the (112)[1-10] symmetric tilt boundary of MoSi2 (C11b), in which the guest changes", "Ta in place of Mo at the grain boundaries of MoSi2 (C11b), in which the boundary changes"], "method": "Plane-wave PAW r²SCAN, at a cutoff of 450 eV, with no spin–orbit coupling, zero-point energy or entropy. The periodic cell has 168 sites and one guest for every 0.82 nm² of the boundary, 9.1 Å from its images. Its size is fixed, and its second boundary, whose atoms are held, is 14.1 Å away. The learned potential PET-MAD proposed forms at the boundary from 20 starts. r²SCAN relaxed 2 of those forms, mostly the likeliest to be lowest. The perfect crystal, in a cell of 81 sites, was searched likewise. Throughout, the perfect crystal included, the guest replaces one Mo atom. It may prefer another sort of site, which isn't compared here. A guest beside a vacancy wasn't tried, and a large one may lie lower there. Relaxations ran to 0.015 eV/Å, looser than the program's default, on 5 k-points with a Gaussian smearing of 0.25 eV. Each energy is a single point on 24 k-points, at a smearing of 0.15 eV, with a search for lower electronic states, extrapolated to no smearing. In those the program solves a few k-points and interpolates to the rest, which isn't its default, and the search's trials take a coarser mesh. The other cells' meshes are about as dense. The other methods are such single points on r²SCAN's lowest structures, scaled to their own volume of MoSi2: PBEsol (300 eV, lengths × 0.9978) and RPBE (300 eV, lengths × 1.0101). Neighbours are an element's atoms up to 1.25 times as far as its nearest. A segregation energy is a form's energy less that of the guest's lowest form in the perfect crystal, so a negative one means that the boundary binds it. The perfect crystal's lowest form was also relaxed in r²SCAN in a cell of 432 sites. That changes its lowest energy by -0.04 eV in r²SCAN, -0.02 eV in PBEsol and -0.03 eV in RPBE, and the segregation energies count from there. Whether the guest would dissolve or precipitate isn't tested.", "known_errors": "In our tests on 6 cases in conducting compounds, twice the area moved the lowest segregation energy by 0.03 eV on average (3% of the mean size, and at most 0.05 eV), and the change in the work of separation by 0.02 eV on average (2% of the mean size, and at most 0.03 eV). Harder searches on other potentials found a form over 0.05 eV lower, in the bulk or at the boundary, in 1 of 20 random cases, and on the faces in 1 of 20. The wider cells were of NiAl, RuAl and TiN, the searches were in those, ZrN and TaN, and neither had a silicide or an antisite. In MoSi2 and WSi2 a defect's energy can converge slowly with the cell's size. So a weak binding's sign may differ at a lower coverage. ", "lab_check": "Too few measurements could be compared to pass or fail our segregation energies in conducting compounds. Against the only one, a loosely measured free energy in NiAl, r²SCAN bound the guest too strongly, by 438% of the measured size.", "clean_boundary": {"method": "r²SCAN", "crystal": "C11b", "disorientation_deg": 60.05, "energy_J_m2": 1.623, "excess_volume_A": 0.39, "work_of_separation_J_m2": 3.45, "roomiest_hole_radius_A": 2.3, "roomiest_hole_radius_in_the_bulk_A": 1.73, "repeat_in_coincidence_cells": 1, "found_by": "A search of 1,605 trials on interatomic potentials, ranked by the learned PET-MAD, varied the grains' slide, the boundary's number of atoms and its repeat, at the crystal's composition. r²SCAN relaxed the lowest candidates, and this is the lowest of those that ended soundly, or the simplest that ties with it."}, "in_the_perfect_crystal": [{"form": "in place of Mo", "r²SCAN": {"site_without_the_guest": {"neighbours": "10 Si at a mean 2.60 Å and 4 Mo at a mean 3.20 Å", "Voronoi_volume_A3": 13.3}, "guest_to_neighbours_A": {"Si": [2.62, 2.62, 2.62, 2.62, 2.62, 2.62, 2.62, 2.62, 2.62, 2.62], "Mo": [3.22, 3.22, 3.22, 3.22]}, "guest_Voronoi_volume_A3": 13.5, "largest_move_of_the_host_A": 0.01, "guest_Bader_charge_e": 0.79}}], "at_the_boundary": [{"form": "in place of Mo, on the plane (the roomiest site)", "such_places_per_nm2": 4.89, "r²SCAN": {"site_without_the_guest": {"neighbours": "10 Si at a mean 2.69 Å and 4 Mo at a mean 3.37 Å", "Voronoi_volume_A3": 15.6}, "guest_to_neighbours_A": {"Si": [2.6, 2.6, 2.69, 2.69, 2.74, 2.74, 2.74, 2.74, 2.77, 2.77], "Mo": [3.38, 3.38, 3.38, 3.38]}, "guest_Voronoi_volume_A3": 15.9, "largest_move_of_the_host_A": 0.03, "guest_Bader_charge_e": 1.02, "segregation_energy_eV": -0.71}}, {"form": "in place of Mo, 2.2 Å from the plane (the tightest site)", "such_places_per_nm2": 9.78, "r²SCAN": {"site_without_the_guest": {"neighbours": "9 Si at a mean 2.59 Å and 4 Mo at a mean 3.27 Å", "Voronoi_volume_A3": 14.5}, "guest_to_neighbours_A": {"Si": [2.48, 2.57, 2.6, 2.62, 2.62, 2.63, 2.63, 2.65, 2.65], "Mo": [3.19, 3.19, 3.36, 3.36]}, "guest_Voronoi_volume_A3": 14.9, "largest_move_of_the_host_A": 0.05, "guest_Bader_charge_e": 0.85, "segregation_energy_eV": 0.02}}], "lowest_form": {"segregation_energy_eV": {"r²SCAN": -0.71, "PBEsol": -0.68, "RPBE": -0.65}, "agreement": "The methods agree on the sign. In r²SCAN, PBEsol and RPBE the boundary binds the guest. They span 0.06 eV, or 8% of the largest."}, "cohesion": {"method": "The cell is parted at the weakest cut that was found for the clean boundary (others may be as weak) by 13 Å of vacuum, with a dipole correction, and relaxed. The change in the work of separation is the guest's energy on the faces less that in its lowest form at the boundary (Rice and Wang's measure), so a positive one strengthens it and a negative one embrittles it. This is ideal brittle parting, with no plasticity, and it matters only as far as the guest gathers there. r²SCAN relaxed 2 of the potential's forms on the faces.", "lab_check": "Too few measurements could be compared to pass or fail our changes to cohesion in conducting compounds. r²SCAN had the right sign for 0 of 2 guests that mechanical tests find to strengthen NiAl's boundaries, or for 2 of 2 with the guest left where the cut finds it. No other compound was checked.", "with_the_guest_in_its_lowest_form_on_or_just_under_either_face": {"form": "in place of Mo, 0.7 Å beneath the outermost plane of a face that ends in Si, though open to the vacuum", "r²SCAN": {"site_without_the_guest": {"neighbours": "7 Si at a mean 2.55 Å and 2 Mo at a mean 3.15 Å"}, "guest_to_neighbours_A": {"Si": [2.53, 2.53, 2.55, 2.6, 2.63, 2.68, 2.68], "Mo": [3.17, 3.17]}, "largest_move_of_the_host_A": 0.1, "guest_Bader_charge_e": 0.99, "change_in_work_function_eV": -0.01, "segregation_energy_eV": -0.19}, "change_in_work_of_separation_eV_per_guest": {"r²SCAN": 0.51, "PBEsol": 0.49, "RPBE": 0.46}, "at_this_coverage": {"r²SCAN": {"J_m2": 0.1, "percent_of_the_clean_work": 2.9}}, "agreement": "The methods agree on the sign. In r²SCAN, PBEsol and RPBE it raises the work of separation of the boundary. They span 0.05 eV, or 10% of the largest."}, "with_the_guest_left_where_that_cut_finds_it": "the same form"}, "structure": {"about": "The lowest form at the boundary, relaxed in r²SCAN, in Å, from the guest outwards. The boundary is normal to z.", "cell": [[9.056, 0.0, 0.0], [4.528, 9.035, 0.0], [0.0, 0.0, 28.2]], "atoms": "Ta 0.00 0.00 0.00; Si 0.00 -2.23 -1.35; Si 0.00 -2.23 1.35; Si 0.00 2.32 1.35; Si 0.00 2.32 -1.35; Si -2.28 1.03 -1.13; Si -2.28 1.03 1.13; Si 2.28 1.03 -1.13; Si 2.28 1.03 1.13; Si 0.00 -0.03 -2.77; Si 0.00 -0.03 2.77; Mo -2.27 -1.17 -2.22; Mo -2.27 -1.17 2.22; Mo 2.27 -1.17 -2.22; Mo 2.27 -1.17 2.22; Si -2.26 -3.49 1.13; Si -2.26 -3.49 -1.13; Si 2.26 -3.49 1.13; Si 2.26 -3.49 -1.13; Si -2.26 1.09 -3.56; Si -2.26 1.09 3.56; Si 2.26 1.09 -3.56; Si 2.26 1.09 3.56; Mo 4.53 0.01 0.00; Mo -2.26 3.35 -2.21; Mo -2.26 3.35 2.21; Mo 2.27 3.35 -2.21; Mo 2.26 3.35 2.21; Mo 0.00 2.23 -4.12; Mo 0.00 2.23 4.12; Mo 0.00 -2.29 -4.10; Mo 0.00 -2.29 4.10; Si -4.53 -2.21 1.35; Si -4.53 -2.21 -1.35; Si 4.53 2.30 -1.35; Si 4.53 2.30 1.35; Si 0.00 4.49 -2.75; Si 0.00 4.49 2.75; Si -4.53 -0.03 -2.75; Si -4.53 -0.03 2.75; Si -2.26 -1.17 -4.75; Si -2.26 -1.17 4.75; Si 2.27 -1.17 -4.75; Si 2.27 -1.17 4.75; Si 0.00 -0.02 -5.42; Si 0.00 -0.02 5.42; Si -2.26 -3.43 -3.56; Si -2.26 -3.43 3.56; Si 2.27 -3.43 -3.56; Si 2.27 -3.43 3.56; Si -2.26 3.35 -4.75; Si -2.26 3.35 4.75; Si 2.27 3.35 -4.75; Si 2.27 3.35 4.75; Mo -4.53 -4.50 0.00; Mo 4.53 4.51 0.00; Mo 4.53 2.23 -4.10; Mo 4.53 2.23 4.10; Mo -4.53 -2.29 -4.10; Mo -4.53 -2.29 4.10; Mo -2.26 1.09 -6.10; Mo -2.26 1.09 6.10; Mo 2.27 1.09 -6.10; Mo 2.27 1.09 6.10; Si 4.53 4.49 -2.75; Si 4.53 4.49 2.75; Si 0.00 4.50 -5.42; Si 0.00 4.50 5.42; Si -4.53 -0.02 -5.41; Si -4.53 -0.02 5.41; Si 0.00 2.22 -6.71; Si 0.00 2.22 6.71; Si 0.00 -2.30 -6.71; Si 0.00 -2.30 6.71; Mo -2.26 -3.42 -6.10; Mo -2.26 -3.42 6.10; Mo 2.26 -3.42 -6.10; Mo 2.26 -3.42 6.10; Si -2.26 -1.15 -7.40; Si -2.26 -1.15 7.40; Si 2.27 -1.15 -7.40; Si 2.27 -1.15 7.40; Mo 0.00 -0.03 8.02; Mo 0.00 -0.03 -8.02; Si 4.53 4.50 -5.42; Si 4.53 4.50 5.42; Si 4.53 2.22 -6.71; Si 4.53 2.22 6.71; Si -4.53 -2.30 -6.71; Si -4.53 -2.30 6.71; Si -2.26 3.36 -7.40; Si -2.26 3.36 7.40; Si 2.27 3.36 -7.40; Si 2.27 3.36 7.40; Si -2.26 1.08 -8.69; Si -2.26 1.08 8.69; Si 2.27 1.08 -8.69; Si 2.27 1.08 8.69; Mo 0.00 4.49 -8.02; Mo 0.00 4.49 8.02; Mo -4.53 -0.03 -8.02; Mo -4.53 -0.03 8.02; Si -2.26 -3.43 -8.69; Si -2.26 -3.43 8.69; Si 2.27 -3.43 -8.69; Si 2.27 -3.43 8.69; Si 0.00 2.23 9.36; Si 0.00 2.23 -9.36; Si 0.00 -2.28 9.36; Si 0.00 -2.28 -9.36; Mo 4.53 4.49 -8.02; Mo 4.53 4.49 8.02; Mo -2.26 -1.16 -10.01; Mo -2.26 -1.16 10.01; Mo 2.27 -1.16 -10.01; Mo 2.27 -1.16 10.01; Si 0.00 -0.03 10.55; Si 0.00 -0.03 -10.55; Si 4.53 2.23 9.36; Si 4.53 2.23 -9.36; Si -4.53 -2.28 9.36; Si -4.53 -2.28 -9.36; Mo -2.26 3.35 -10.01; Mo -2.26 3.35 10.01; Mo 2.27 3.35 -10.01; Mo 2.27 3.35 10.01; Si 0.00 4.49 -10.55; Si 0.00 4.49 10.55; Si -4.53 -0.03 10.55; Si -4.53 -0.03 -10.55; Si -2.26 1.09 11.36; Si -2.26 1.09 -11.36; Si 2.27 1.09 11.36; Si 2.27 1.09 -11.36; Si -2.26 -3.42 11.36; Si -2.26 -3.43 -11.36; Si 2.27 -3.42 11.36; Si 2.27 -3.43 -11.36; Mo 0.00 2.23 -11.90; Mo 0.00 2.23 11.90; Mo 0.00 -2.29 -11.90; Mo 0.00 -2.29 11.90; Si 4.53 4.49 -10.55; Si 4.53 4.49 10.55; Mo 4.53 2.23 -11.90; Mo 4.53 2.23 11.90; Mo -4.53 -2.29 -11.90; Mo -4.53 -2.29 11.90; Si 0.00 0.03 -12.97; Si 0.00 0.03 12.97; Si -2.26 -1.25 -12.76; Si -2.26 -1.25 12.76; Si 2.27 -1.25 -12.76; Si 2.27 -1.25 12.76; Si -2.26 3.27 -12.76; Si -2.26 3.27 12.76; Si 2.27 3.27 -12.76; Si 2.27 3.27 12.76; Si 0.00 -4.49 -12.97; Si 0.00 -4.49 12.97; Si 4.53 0.03 -12.97; Si 4.53 0.03 12.97; Mo -2.26 1.05 -14.10; Mo 2.27 1.05 -14.10; Si -4.53 -4.49 -12.97; Si -4.53 -4.49 12.97; Mo -2.26 -3.47 -14.10; Mo 2.27 -3.47 -14.10"}, "run_times": ["relaxations with the learned potential PET-MAD, which propose the guest's sites, 3 runs (81 to 168 atoms): 61 to 274 s each on 16 vCPUs (AMD EPYC, Intel Xeon).", "r²SCAN relaxation, 11 runs (81 to 168 atoms): 37 to 753 s each on 8 vCPUs (AMD EPYC).", "r²SCAN single point, with a search for lower electronic states, in the DFT code, 4 runs (81 atoms): 231 to 493 s each on 8 vCPUs (AMD EPYC).", "PBEsol stresses of the perfect crystal, for its lattice, in the DFT code (3 atoms): 20 s on 16 vCPUs (AMD EPYC).", "PBEsol single point, with a search for lower electronic states, in the DFT code, 4 runs (81 atoms): 78 to 153 s each on 8 vCPUs (AMD EPYC).", "RPBE stresses of the perfect crystal, for its lattice, in the DFT code (3 atoms): 19 s on 16 vCPUs (AMD EPYC).", "RPBE single point, with a search for lower electronic states, in the DFT code, 4 runs (81 atoms): 97 to 115 s each on 8 vCPUs (AMD EPYC).", "r²SCAN single point, with a search for lower electronic states, in the DFT code, 2 runs (168 atoms): 46 to 50 s each on one H200.", "r²SCAN single point, with a search for lower electronic states, in the DFT code, 5 runs (168 to 432 atoms): 57 to 79 s each on one H100.", "PBEsol single point, with a search for lower electronic states, in the DFT code, 3 runs (168 to 432 atoms): 28 to 35 s each on one H100.", "PBEsol single point, with a search for lower electronic states, in the DFT code, 3 runs (168 atoms): 30 to 37 s each on one H200.", "RPBE single point, with a search for lower electronic states, in the DFT code, 2 runs (168 atoms): 24 to 29 s each on one H200.", "RPBE single point, with a search for lower electronic states, in the DFT code, 4 runs (168 to 432 atoms): 23 to 34 s each on one H100.", "rev-vdW-DF2 stresses of the perfect crystal, for its lattice, in the DFT code (3 atoms): 36 s on 16 vCPUs (Intel Xeon).", "rev-vdW-DF2 single point, with a search for lower electronic states, in the DFT code, 2 runs (81 atoms): 112 to 135 s each on 8 vCPUs (AMD EPYC).", "r²SCAN relaxation (432 atoms): 18 s on one H100.", "rev-vdW-DF2 single point, with a search for lower electronic states, in the DFT code, 2 runs (432 atoms): 34 to 40 s each on one H100."]}